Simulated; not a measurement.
{"title": "On β-ZrF₄(100), one Zr atom takes 3 H in exchange for the surface's halide", "sort": "ligand exchange", "process": "A model of a step in thermal atomic layer etching. Materials and reagents are varied systematically, so this pair needn't be a known or workable etch.", "surface": "β-ZrF₄(100). The reacting atom is one of the top Zr atoms, chosen for its low coordination. It starts with 6 F as neighbours, of which 1 F is terminal.", "notation": "Each energy is that of its equation's right side less the left, so it's negative where energy is released. What isn't in square brackets is a gas.", "series": [{"series": "On fluorides and fluorinated surfaces, a metal atom takes 3 H in exchange for the surface's halide", "what_changes": "the surface", "here": "β-ZrF₄(100)"}, {"series": "On surfaces of ZrF₄, a metal atom takes 3 H in exchange for the surface's halide", "what_changes": "the face or the site", "here": "β-ZrF₄(100)"}, {"series": "On β-ZrF₄(100), one Zr atom takes 3 of an anionic ligand in exchange for the surface's halide", "what_changes": "the ligand", "here": "H"}, {"series": "On β-ZrF₄(100), one Zr atom takes one H after another", "what_changes": "their number", "here": 3}], "method": {"slab": "The slab was cut from the crystal, at r²SCAN+rVV10's lattice, as a stoichiometric and nonpolar one whose ending the learned potential PET-MAD chose. Both its sides were relaxed in r²SCAN+rVV10 before its lowest atoms were held. For this record DFT relaxed all but the 54 held atoms of the slab's 160 (Zr₃₂F₁₂₈), in a periodic cell of 12.59 by 12.59 Å at 75° (1.54 nm²) that is 32.5 Å high.", "dft": "Plane-wave PAW DFT in our DFT code, with a cutoff of 570 eV (around which the plane waves fade out), the Γ point alone, Gaussian smearing of 0.02 eV and a dipole correction. Each gas is one molecule in a box, at the same cutoff. Structures were converged on r²SCAN+rVV10's own forces, to 0.03 eV/Å unless a doubt says otherwise, by our optimiser, in which a learned potential only chooses the next point. Each energy is then a single point with a search for lower electronic states, magnetic ones included. The values in HSE06-D3(BJ), rev-vdW-DF2, RPBE and ωB97M-V are such single points on r²SCAN+rVV10's structures, and not those methods' own minima or saddles. RPBE has no dispersion term, so can put a state that dispersion binds, as it does a large adsorbed molecule, far too high.", "search": "Each changed surface was searched with the potential PET-MAD-S 1.6, learned from r²SCAN without spin, with D3(BJ) added, in 432 to 528 relaxations from random starts, short hot dynamics, ligands placed anew and hops of anions. Only forms in which every ligand is whole and bonded to the reacting atom, and no other metal atom has moved by over 1.6 Å, were counted. Those counts include a deeper search, from new starts and with more moves of anions, for the surface with 2 H on its Zr atom and 2 F fewer, the surface with 3 H on its Zr atom and 3 F fewer and the surface without its Zr atom and 4 F. The vacancy was also searched without the limit on moves, which gained 0.1 eV at most. More starts were then made from these states' forms and their relatives' (with other ligands, or more or fewer, on this slab or a like one), and most were first relaxed and ranked with a second learned potential. Such a start led DFT to the given form of [the surface with 3 H on its Zr atom and 3 F fewer]. This record's counts and times leave out that ranking, and the starts that weren't kept. Molecules' shapes and spins were searched with the learned potential OrbMol-v2. DFT relaxed the lowest one or few of each, and its own lowest is given. A lower form may exist.", "crystal": "The bulk crystal is ZrF₄ in the space group C2/c, relaxed in r²SCAN+rVV10, with a 3×3×4 mesh of k-points."}, "known_errors": ["This sort missed our check against the temperatures at which chlorosilanes and TiCl₄ begin to etch fluoride powders, which tests only an order. Over 17 cases, the energy of an atom's whole removal from one flat face in r²SCAN+rVV10 put 28 of 38 like pairs (74%) in the measured order, where the mark was 75% and chance gives 50%. Those cases rest on seven slabs, and no other ligand or sort of surface was tested.", "A search with twice the effort and another seed led DFT to a form of one of the changed surfaces over 0.1 eV lower in 11 of 46 repeated cases (by up to 1.33 eV). Those repeats were made without any deeper search. On halides, slabs with 1.5 to 2.1 times the atoms changed 12 cases' energies by 0.076 eV on average (2.1% of their mean size), and by at most 0.22. VASP, on the same structures and where it found the same total moments, changed 26 cases' energies by 0.035 eV on average (1.3% of their mean size), and by at most 0.18. A finer k-mesh changed 24 cases' energies by 0.007 eV on average (0.2% of their mean size), and by at most 0.08.", "With two or more ligands on the atom, one search alone can miss a far lower form. ", "Molecules and crystals passed our check of the changes between like cases, against measured or tabulated enthalpies, which include the vibrations that these energies lack. r²SCAN+rVV10's mean errors, with their shares of the enthalpies' mean size, were 0.17 eV (5%) for 19 sublimations of halides, 0.10 eV (9%) for 13 gaseous dimers and adducts, 0.31 eV (33%) for 9 gas reactions that each exchange two to four F for Cl (half of it from InF₃ alone) and 0.33 eV (35%) for 4 reactions that form gaseous acetylacetonates. In the first two groups its values mostly lie above the enthalpies. On r²SCAN+rVV10's structures the four shares were 4, 8, 50 and 52% in HSE06-D3(BJ); 11, 10, 39 and 46% in rev-vdW-DF2; 43, 42, 41 and 53% in RPBE; 4, 5, 35 and 24% in ωB97M-V.", "Energies are electronic ones, extrapolated to no smearing, with no zero-point, thermal or entropy terms and no spin–orbit coupling. They hold for this slab and coverage, and the slab's size wasn't varied for this case.", "These are differences between minima. No barrier was calculated, nor any decomposition of the ligands, and each gas is the one written molecule, though some would condense or form larger ones."], "values": [{"quantity": "energy to take up the last ligand from its acid", "definition": "[the surface with 2 H on its Zr atom and 2 F fewer] + H₂ → [the surface with 3 H on its Zr atom and 3 F fewer] + HF", "eV": {"r²SCAN+rVV10": 2.12, "HSE06-D3(BJ)": 1.89, "rev-vdW-DF2": 1.98, "RPBE": 1.71, "ωB97M-V": 2.14}, "agreement": "The 4 methods with dispersion agree on the sign, and span 0.25 eV, or 12% of r²SCAN+rVV10's value. RPBE, without dispersion, has the same sign as r²SCAN+rVV10."}, {"quantity": "energy for the atom to leave with its ligands", "definition": "[the surface with 3 H on its Zr atom and 3 F fewer] → [the surface without its Zr atom and 4 F] + ZrH₃F", "eV": {"r²SCAN+rVV10": 3.88, "HSE06-D3(BJ)": 3.7, "rev-vdW-DF2": 3.27, "RPBE": 1.73, "ωB97M-V": 3.71}, "agreement": "The 4 methods with dispersion agree on the sign, and span 0.61 eV, or 16% of r²SCAN+rVV10's value. RPBE, without dispersion, has the same sign as r²SCAN+rVV10."}, {"quantity": "energy for the atom to leave as its plain halide", "definition": "[the starting surface] → [the surface without its Zr atom and 4 F] + ZrF₄", "eV": {"r²SCAN+rVV10": 3.45, "HSE06-D3(BJ)": 3.1, "rev-vdW-DF2": 2.56, "RPBE": 0.65, "ωB97M-V": 3.49}, "agreement": "The 4 methods with dispersion agree on the sign, and span 0.93 eV, or 27% of r²SCAN+rVV10's value. RPBE, without dispersion, has the same sign as r²SCAN+rVV10."}, {"quantity": "energy of the whole removal from this site", "definition": "[the starting surface] + 3 H₂ → [the surface without its Zr atom and 4 F] + ZrH₃F + 3 HF", "eV": {"r²SCAN+rVV10": 10.55, "HSE06-D3(BJ)": 9.65, "rev-vdW-DF2": 9.56, "RPBE": 7.33, "ωB97M-V": 10.21}, "agreement": "The 4 methods with dispersion agree on the sign, and span 0.99 eV, or 9% of r²SCAN+rVV10's value. RPBE, without dispersion, has the same sign as r²SCAN+rVV10."}, {"quantity": "energy of the whole removal from the bulk crystal", "definition": "[one Zr atom's share of the bulk crystal] + 3 H₂ → ZrH₃F + 3 HF", "eV": {"r²SCAN+rVV10": 9.7, "HSE06-D3(BJ)": 8.84, "rev-vdW-DF2": 8.89, "RPBE": 7.06, "ωB97M-V": 9.34}, "agreement": "The 4 methods with dispersion agree on the sign, and span 0.86 eV, or 9% of r²SCAN+rVV10's value. RPBE, without dispersion, has the same sign as r²SCAN+rVV10."}, {"quantity": "energy to take up the last ligand from another reagent", "definition": "[the surface with 2 H on its Zr atom and 2 F fewer] + SiH₄ → [the surface with 3 H on its Zr atom and 3 F fewer] + SiH₃F", "eV": {"r²SCAN+rVV10": 0.96, "HSE06-D3(BJ)": 0.89, "rev-vdW-DF2": 0.88, "RPBE": 0.74, "ωB97M-V": 1.04}, "agreement": "The 4 methods with dispersion agree on the sign, and span 0.16 eV, or 17% of r²SCAN+rVV10's value. RPBE, without dispersion, has the same sign as r²SCAN+rVV10."}, {"quantity": "energy of the whole removal from this site by that reagent", "definition": "[the starting surface] + 3 SiH₄ → [the surface without its Zr atom and 4 F] + ZrH₃F + 3 SiH₃F", "eV": {"r²SCAN+rVV10": 7.08, "HSE06-D3(BJ)": 6.65, "rev-vdW-DF2": 6.26, "RPBE": 4.41, "ωB97M-V": 6.9}, "agreement": "The 4 methods with dispersion agree on the sign, and span 0.82 eV, or 12% of r²SCAN+rVV10's value. RPBE, without dispersion, has the same sign as r²SCAN+rVV10."}], "notes": ["In the search for the surface with 2 H on its Zr atom and 2 F fewer, the learned potential met a form 3.93 eV below its own lowest, in which a ligand broke up or bonded to another atom than a metal's, and which DFT didn't calculate. That potential is unreliable where electrons pass to such a metal: it put a hydride on ZrF₄ 2.2 eV lower with its H moved to an F, which in r²SCAN+rVV10 is 2.7 eV higher.", "With 2 H, a form with a ligand on a neighbouring atom may lie lower.", "With 2 H, 1 H lies under the surface, and no way there was calculated. So that state's energy isn't that of binding on top.", "In the search for the surface with 3 H on its Zr atom and 3 F fewer, the learned potential met a form 3.83 eV below the given one, in which a ligand broke up or bonded to another atom than a metal's, and which DFT didn't calculate. That potential is unreliable where electrons pass to such a metal: it put a hydride on ZrF₄ 2.2 eV lower with its H moved to an F, which in r²SCAN+rVV10 is 2.7 eV higher.", "With 3 H, a form with a ligand on a neighbouring atom may lie lower.", "With 3 H, 1 H lies under the surface, and no way there was calculated. So that state's energy isn't that of binding on top."], "states": {"about": "All of these are r²SCAN+rVV10's, unless a key names another method. An atom's number is its place in the cell, and a bonded neighbour is any atom within about 1.3 times the sum of the covalent radii. A slab's gap and edges are those of the whole thin slab at its k-points, surface states and underside included, so they aren't the material's own. Where a molecule has no bound empty level, its LUMO is a state of its box. The dipole is the whole cell's, and is positive where its positive end is on top. Numbers differ from state to state. Positions are those of the reacting atom, its ligands and their bonded neighbours, or of the atoms around a vacancy, with the vacuum along +z.", "each": [{"state": "the starting surface", "formula": "Zr₃₂F₁₂₈", "bonded_neighbours_Å": {"Zr25": "F143 1.87, F133 2.02, F110 2.03, F119 2.04, F124 2.05, F116 2.12"}, "bonds_that_tie_it_to_the_surface_Å": {"Zr25": [2.02, 2.03, 2.04, 2.05, 2.12]}, "bader_charges_e": {"Zr25": 2.88}, "gap_eV": {"r²SCAN+rVV10": 5.56, "HSE06-D3(BJ)": 7.06}, "band_edges_from_the_vacuum_eV": {"r²SCAN+rVV10": {"highest_filled": -10.82, "lowest_empty": -5.26}, "HSE06-D3(BJ)": {"highest_filled": -11.98, "lowest_empty": -4.92}}, "dipole_e_Å": 0.01, "positions_Å": "Zr25 15.18 11.83 17.91; F110 17.09 11.22 18.23; F116 15.98 12.85 16.23; F119 13.26 11.81 17.20; F124 15.23 10.32 16.52; F133 14.82 13.74 18.44; F143 14.66 11.03 19.52"}, {"state": "the surface with 2 H on its Zr atom and 2 F fewer", "formula": "Zr₃₂H₂F₁₂₆", "other_starts_relaxed_by_dft_lie_higher_by_eV": [0.03, 0.05, 0.11, 0.13, 0.22], "bonded_neighbours_Å": {"Zr25": "H160 1.86, H159 2.05, F112 1.88, F124 2.12, F116 2.18, F132 2.20, F110 2.24"}, "bonds_that_tie_it_to_the_surface_Å": {"Zr25": [2.12, 2.18, 2.2, 2.24]}, "ligands'_bonds_to_metal_atoms_Å": ["H: H159–Zr23 1.98, H159–Zr25 2.05", "H: H160–Zr25 1.86"], "rise_from_its_starting_place_Å": 0.0, "bader_charges_e": {"Zr25": 2.63, "H159": -0.55, "H160": -0.5, "sum over the ligands": -1.05}, "gap_eV": {"r²SCAN+rVV10": 2.57, "HSE06-D3(BJ)": 3.57}, "dipole_e_Å": 0.01}, {"state": "the surface with 3 H on its Zr atom and 3 F fewer", "formula": "Zr₃₂H₃F₁₂₅", "other_starts_relaxed_by_dft_lie_higher_by_eV": [0.1, 0.28, 0.29, 0.35], "bonded_neighbours_Å": {"Zr25": "F141 1.87, F116 2.12, F123 2.18, F110 2.38, H158 1.90, H159 1.97, H160 2.00"}, "bonds_that_tie_it_to_the_surface_Å": {"Zr25": [2.12, 2.18, 2.38]}, "ligands'_bonds_to_metal_atoms_Å": ["H: H158–Zr23 2.00, H158–Zr25 1.90", "H: H159–Zr24 2.19, H159–Zr25 1.97", "H: H160–Zr24 2.06, H160–Zr25 2.00"], "rise_from_its_starting_place_Å": -0.1, "bader_charges_e": {"Zr25": 2.55, "H158": -0.53, "H159": -0.53, "H160": -0.54, "sum over the ligands": -1.6}, "gap_eV": {"r²SCAN+rVV10": 3.37, "HSE06-D3(BJ)": 4.32}, "band_edges_from_the_vacuum_eV": {"r²SCAN+rVV10": {"highest_filled": -8.65, "lowest_empty": -5.29}, "HSE06-D3(BJ)": {"highest_filled": -9.27, "lowest_empty": -4.95}}, "dipole_e_Å": -0.01, "positions_Å": "Zr23 11.24 11.20 17.04; Zr24 13.99 15.51 17.92; Zr25 14.91 12.07 17.81; F110 16.91 10.86 18.26; F116 16.02 12.90 16.21; F123 15.16 10.44 16.39; F141 14.56 11.49 19.55; H158 13.20 11.57 17.13; H159 15.39 13.89 18.39; H160 13.52 13.50 17.78"}, {"state": "H₂", "formula": "H₂", "bonded_neighbours_Å": {"H1": "H2 0.74"}, "bader_charges_e": {"H1": 0.0, "H2": 0.0}}, {"state": "HF", "formula": "HF", "bonded_neighbours_Å": {"H1": "F2 0.92"}, "bader_charges_e": {"H1": 0.72, "F2": -0.72}}, {"state": "the surface without its Zr atom and 4 F", "formula": "Zr₃₁F₁₂₄", "other_starts_relaxed_by_dft_lie_higher_by_eV": [0.0, 0.06, 0.11, 0.2], "bonded_neighbours_Å": {"F121": "Zr27 1.91", "F129": "Zr24 1.89", "F109": "Zr21 1.89", "Zr24": "F139 1.89, F129 1.89, F114 2.02, F115 2.12, F140 2.15, F120 2.17", "Zr21": "F109 1.89, F137 1.89, F138 2.05, F110 2.08, F112 2.13, F124 2.15", "Zr23": "F144 1.86, F111 2.04, F113 2.07, F116 2.07, F132 2.08, F123 2.09", "Zr26": "F89 2.03, F69 2.04, F120 2.05, F91 2.05, F67 2.09, F131 2.10, F128 2.11", "F116": "Zr23 2.07, Zr7 2.21"}, "gap_eV": {"r²SCAN+rVV10": 5.34, "HSE06-D3(BJ)": 6.87}, "dipole_e_Å": -0.05, "positions_Å": "Zr21 18.72 9.60 18.00; Zr23 11.12 11.19 16.97; Zr24 13.94 15.61 17.89; Zr26 16.74 14.57 15.05; F109 17.22 10.01 19.06; F116 12.07 10.85 15.17; F121 15.20 10.43 16.27; F129 13.27 13.93 18.42"}, {"state": "ZrH₃F", "formula": "ZrH₃F", "bonded_neighbours_Å": {"Zr1": "H3 1.85, H2 1.85, H4 1.85, F5 1.87"}, "bader_charges_e": {"Zr1": 2.3, "H2": -0.55, "H3": -0.55, "H4": -0.55, "F5": -0.67}, "homo_lumo_gap_eV": {"r²SCAN+rVV10": 4.48, "HSE06-D3(BJ)": 5.48}, "positions_Å": "Zr1 8.16 8.22 8.27; H2 6.67 7.90 9.31; H3 9.08 6.65 7.92; H4 7.71 9.09 6.70; F5 9.30 9.34 9.24"}, {"state": "ZrF₄", "formula": "ZrF₄", "bonded_neighbours_Å": {"Zr1": "F5 1.90, F3 1.90, F2 1.90, F4 1.90"}, "bader_charges_e": {"Zr1": 2.75, "F5": -0.69}}, {"state": "SiH₄", "formula": "SiH₄", "bonded_neighbours_Å": {"Si1": "H2 1.48, H4 1.48, H3 1.48, H5 1.48"}, "bader_charges_e": {"Si1": 2.77, "H5": -0.69}}, {"state": "SiH₃F", "formula": "SiH₃F", "bonded_neighbours_Å": {"Si1": "H3 1.48, H2 1.48, H4 1.48, F5 1.60"}, "bader_charges_e": {"Si1": 2.96, "H4": -0.7, "F5": -0.87}}]}, "run_times": ["r²SCAN+rVV10 relaxation in our DFT code, with the learned potential PET-MAD choosing the steps, 22 runs (155 to 160 atoms): 52 to 495 s each on 16 vCPUs (AMD EPYC, AMD EPYC 9755, Intel Xeon).", "r²SCAN+rVV10 single point in our DFT code, with a search for lower electronic states, 22 runs (155 to 160 atoms): 105 to 418 s each on 16 vCPUs (AMD EPYC, AMD EPYC 9755, Intel Xeon).", "search for low forms with the learned potential PET-MAD and D3(BJ), 7 runs (155 to 160 atoms): 1,543 to 4,746 s each on 16 vCPUs (AMD EPYC, Intel Xeon).", "search for low forms with the learned potential PET-MAD and D3(BJ), 3 runs (155 to 160 atoms): 2,904 to 3,748 s each on 32 vCPUs (AMD EPYC).", "rev-vdW-DF2 single point in our DFT code, with a search for lower electronic states, 5 runs (155 to 160 atoms): 51 to 213 s each on 16 vCPUs (AMD EPYC, AMD EPYC 9755, Intel Xeon).", "RPBE single point in our DFT code, with a search for lower electronic states, 5 runs (155 to 160 atoms): 42 to 349 s each on 16 vCPUs (AMD EPYC, AMD EPYC 9755, Intel Xeon).", "HSE06-D3(BJ) single point in our DFT code, with a search for lower electronic states, 2 runs (155 to 160 atoms): 21 to 23 s each on one H200.", "ωB97M-V single point in our DFT code, with a search for lower electronic states (160 atoms): 59 s on one H200.", "HSE06-D3(BJ) single point in our DFT code, with a search for lower electronic states (160 atoms): 663 s on 16 vCPUs (Intel Xeon).", "ωB97M-V single point in our DFT code, with a search for lower electronic states (160 atoms): 7,257 s on 16 vCPUs (Intel Xeon).", "HSE06-D3(BJ) single point in our DFT code, with a search for lower electronic states, 2 runs (155 to 160 atoms): 21 to 22 s each on one H100.", "ωB97M-V single point in our DFT code, with a search for lower electronic states, 3 runs (155 to 160 atoms): 62 to 64 s each on one H100.", "search for a molecule's low forms with the learned potential OrbMol-v2, 6 runs (2 to 5 atoms): 13 to 22 s each on 8 vCPUs (AMD EPYC, Intel Xeon).", "r²SCAN+rVV10 relaxation of a molecule in our DFT code, with the learned potential OrbMol-v2 choosing the steps, 6 runs (2 to 5 atoms): 10 to 53 s each on 16 vCPUs (AMD EPYC, Intel Xeon).", "r²SCAN+rVV10 single point of a molecule in our DFT code, with a search for lower electronic states, 6 runs (2 to 5 atoms): 32 to 92 s each on 8 vCPUs (AMD EPYC, AMD EPYC 9755).", "rev-vdW-DF2 single point of a molecule in our DFT code, with a search for lower electronic states, 6 runs (2 to 5 atoms): 16 to 176 s each on 8 vCPUs (AMD EPYC, Intel Xeon).", "RPBE single point of a molecule in our DFT code, with a search for lower electronic states, 6 runs (2 to 5 atoms): 8 to 128 s each on 8 vCPUs (AMD EPYC, Intel Xeon).", "HSE06-D3(BJ) single point of a molecule in our DFT code, with a search for lower electronic states, 5 runs (2 to 5 atoms): 19 to 174 s each on 8 vCPUs (AMD EPYC, Intel Xeon).", "ωB97M-V single point of a molecule in our DFT code, with a search for lower electronic states, 5 runs (2 to 5 atoms): 66 to 295 s each on 8 vCPUs (AMD EPYC, Intel Xeon).", "HSE06-D3(BJ) single point of a molecule in our DFT code, with a search for lower electronic states (5 atoms): 12 s on one H200.", "ωB97M-V single point of a molecule in our DFT code, with a search for lower electronic states (5 atoms): 14 s on one H200.", "r²SCAN+rVV10 single point of the bulk crystal in our DFT code, with a search for lower electronic states (30 atoms): 18 s on 16 vCPUs (AMD EPYC).", "rev-vdW-DF2 single point of the bulk crystal in our DFT code, with a search for lower electronic states (30 atoms): 11 s on 16 vCPUs (AMD EPYC).", "RPBE single point of the bulk crystal in our DFT code, with a search for lower electronic states (30 atoms): 10 s on 16 vCPUs (AMD EPYC).", "HSE06-D3(BJ) single point of the bulk crystal in our DFT code, with a search for lower electronic states (30 atoms): 23 s on one H200.", "ωB97M-V single point of the bulk crystal in our DFT code, with a search for lower electronic states (30 atoms): 36 s on one H200."]}